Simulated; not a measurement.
{"formula": "MgHfZnGa", "space_group": "Pmmm", "property": "Bader charges", "method": {"name": "r²SCAN, with Bader's analysis of the density", "program": "our DFT code", "known_error": "In our tests on over 100 crystals, our DFT code's and VASP's mean charges of an element differed by 0.01 e in the median, and by about 0.3 e at most, in perchlorates, where our DFT code's match a calculation with all the electrons."}, "notes": ["A Bader charge is not an oxidation state: in a salt it's usually smaller, and in an alloy it also counts how the atoms share the space.", "Our own script averages the atoms' charges, and gives any maximum of the density on a bond between two like atoms of a non-metal or metalloid to those atoms.", "Electrons between the atoms, as in an electride, count as an atom's unless the density has a maximum there.", "The values leave out spin–orbit coupling."], "values": {"mean_charges_e": {"Mg": 1.52, "Hf": 0.98, "Zn": -1.1, "Ga": -1.4}, "mean_basin_volumes_Å3": {"Mg": 6.0, "Hf": 17.7, "Zn": 21.6, "Ga": 24.0}}, "structure": {"cell": {"a": 3.888, "b": 4.146, "c": 4.3}, "sites": [["Mg", "1a", 0, 0, 0], ["Hf", "1g", 0, 0.5, 0.5], ["Zn", "1f", 0.5, 0.5, 0], ["Ga", "1d", 0.5, 0, 0.5]], "relaxed_in": "r²SCAN", "starting_structure": "a calculated one from the Alexandria database"}, "ground_state": {"method": "r²SCAN", "program": "our DFT code", "energy_above_hull_meV_per_atom": 57, "magnetic_order": "none"}, "run_times": {"this_property": ["Our DFT code, r²SCAN single point with Bader charges (4 atoms, 2,904 k-points): 34 s on 4 vCPUs (AMD EPYC)."]}}